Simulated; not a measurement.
{"formula": "Rb2TlNpSe4", "space_group": "P2/m", "property": "relaxed structure and formation energy", "method": {"name": "r²SCAN+rVV10", "program": "dft", "known_error": "On compounds of Pa to Cm in our tests, with or without rVV10, it missed over 50 measured formation enthalpies by 0.07 to 0.08 eV per atom and 147 volumes by 2.2% on average."}, "notes": ["A learned potential took the relaxation's first steps, and DFT finished it. No distortion of lower symmetry was looked for, except any that an order of spins or orbitals brings, so the crystal may be unstable against one.", "The values with spin–orbit coupling rest on a further run, with no atom moved and the spins started along c. All the others leave it out. With Pa to Cm we haven't tested the coupling's effect on the formation energy against measurement, and it can differ much between functionals and between programs.", "The hull is built from a list of measured and predicted phases of these elements, in the same method. Most of those were relaxed by a learned potential and then loosely by DFT, which in a few left the potential's cell as it was.", "In our tests the cohesive energies of Th to Cm missed by up to 1 eV per atom.", "Without spin–orbit coupling, which lowers free atoms of Tl, Pb, Bi and Po, the cohesive energy is too high.", "The states at the Fermi level are averaged over about 0.1 eV.", "A label such as Rb1 counts that element's sites, in the structure's order.", "The formation energy is relative to bcc Rb, hcp Tl, α-Np and trigonal Se.", "Our list of phases has no other structure of this formula, so none was compared.", "A partly filled 5f shell has several states in r²SCAN, and a calculation can end in one that is up to 0.1 eV per atom above the lowest, with another gap and another ranking of the magnetic orders.", "The moments on neptunium are the spins alone, without the orbital moment, which opposes the spin and is usually as large or larger. The real moments on neptunium, and their order, may be quite different, or they may vanish.", "Neptunium has no stable isotope, so this crystal is radioactive.", "r²SCAN+rVV10 can give a metal moments that are too large, or that the real one lacks, and can choose the wrong order."], "caution": "Some of these results are doubtful; see the notes after them.", "structure": {"cell": {"a": 7.609, "b": 4.227, "c": 8.208, "beta": 107.58}, "sites": [["Rb", "1a", 0, 0, 0], ["Rb", "1e", 0.5, 0.5, 0], ["Tl", "1f", 0, 0.5, 0.5], ["Np", "1g", 0.5, 0, 0.5], ["Se", "2m", 0.2396, 0, 0.6942], ["Se", "2n", 0.278, 0.5, 0.2985]], "relaxed_in": "r²SCAN+rVV10", "before_relaxation": {"source": "a calculated one from the Alexandria database", "space_group": "P2/m", "cell": {"a": 8.01, "b": 4.352, "c": 8.186, "beta": 107.76}, "sites": [["Rb", "1a", 0, 0, 0], ["Rb", "1e", 0.5, 0.5, 0], ["Tl", "1f", 0, 0.5, 0.5], ["Np", "1g", 0.5, 0, 0.5], ["Se", "2m", 0.2845, 0, 0.6952], ["Se", "2n", 0.2994, 0.5, 0.3078]]}}, "values": {"formation_energy_eV_per_atom": -1.254, "energy_above_hull_meV_per_atom": 54, "cohesive_energy_eV_per_atom": 3.72, "band_gap_eV": 0.0, "states_at_fermi_level_per_eV_per_atom": 0.24, "unenhanced_sommerfeld_coefficient_mJ_per_K2_per_mol_of_atoms": 0.57, "density_g_per_cm3": 6.12, "volume_Å3_per_atom": 31.46, "magnetic_order": "antiferromagnetic", "kind_of_order_is_decided_in_this_method": true, "net_moment_μB_per_formula_unit": 0.0, "formation_energy_with_spin_orbit_eV_per_atom": -1.23, "band_gap_with_spin_orbit_eV": 0.0, "states_at_fermi_level_with_spin_orbit_per_eV_per_atom": 0.3, "dimensions_of_bonding": 3, "is_polar": false, "nearest_neighbours_Å": {"Np–Se": 2.89, "Tl–Se": 2.93, "Rb–Se": 3.37}, "neighbours": {"Rb1": "6 Se (4 at 3.44 and 2 at 3.52 Å) [RbSe₆ octahedron, angles 76 to 104°]", "Rb2": "6 Se (2 at 3.37 and 4 at 3.42 Å) [RbSe₆ octahedron, angles 76 to 104°]", "Tl": "6 Se (4 at 2.93 and 2 at 3.05 Å) [TlSe₆ octahedron, angles 83 to 97°]", "Np": "6 Se at 2.89 Å [NpSe₆ octahedron, angles 86 to 94°]", "Se1": "1 Np at 2.89 Å, 2 Tl at 2.93 Å and 3 Rb (2 at 3.42 and 1 at 3.52 Å)", "Se2": "2 Np at 2.89 Å, 1 Tl at 3.05 Å and 3 Rb (1 at 3.37 and 2 at 3.44 Å)"}, "lowest_mixture_of_other_formulas": [{"formula": "Rb2NpSe3", "space_group": "C2/m", "share_of_atoms": 0.571, "formation_energy_eV_per_atom": -1.604, "structure_is_from": "Alexandria"}, {"formula": "RbTlSe2", "space_group": "I4/mcm", "share_of_atoms": 0.214, "formation_energy_eV_per_atom": -0.816, "structure_is_by_analogy": true}, {"formula": "Tl4NpSe4", "space_group": "C2/m", "share_of_atoms": 0.161, "formation_energy_eV_per_atom": -0.881, "structure_is_from": "Alexandria"}, {"formula": "RbNp2Se6", "space_group": "Immm", "share_of_atoms": 0.054, "formation_energy_eV_per_atom": -1.401, "structure_is_by_analogy": true}], "energy_above_that_mixture_meV_per_atom": 54}, "notes_on_the_results": {"notes": ["Through its 6 Se, Tl shares edges with 2 Tl and 4 Np. Through its 6 Se, Np shares edges with 4 Tl and 2 Np. That count leaves out Rb.", "It has no gap, as the valence and conduction bands overlap, by at least 0.55 eV. r²SCAN puts the filled 5f levels of neptunium too high and the empty ones too low, which can close a gap.", "With spin–orbit coupling it has no gap, as the valence and conduction bands overlap by at least 0.49 eV. Without it there is none, as they overlap by at least 0.55 eV. The two overlaps come from different k-points, so a change in them needn't all be the coupling's."]}, "run_times": {"relaxation_and_ground_state": ["The learned potential PET-OMat, first guess at the structure, which DFT may not use (8 atoms): 9 s on 4 vCPUs (AMD EPYC).", "r²SCAN+rVV10 single point (8 atoms, 36 k-points, spin-polarised): 1.7 min on 4 vCPUs (Intel Xeon).", "r²SCAN+rVV10 single point, 17 runs (spin-polarised): from 26 s (8 atoms, 192 k-points, light settings) to 4.4 min (16 atoms, 105 k-points, light settings) on 16 vCPUs (Intel Xeon), summing to 23 min.", "r²SCAN+rVV10 relaxation, 3 runs (spin-polarised): from 2.9 min (8 atoms, 168 k-points, 6 steps) to 6.8 min (8 atoms, 72 k-points, 16 steps) on 16 vCPUs (Intel Xeon), summing to 14 min.", "r²SCAN+rVV10 single point with band energies, 3 runs (16 atoms, 180 k-points, spin-polarised): from 1.8 min (bands at 19 k-points) to 2.7 min (bands at 25 k-points) on 16 vCPUs (Intel Xeon), summing to 6.9 min.", "r²SCAN+rVV10 single point with density of states (16 atoms, 48 k-points, 384-point k-mesh for the density of states, spin-polarised): 89 s on 16 vCPUs (Intel Xeon).", "r²SCAN+rVV10+SOC single point with density of states (16 atoms, 48 k-points, 384-point k-mesh for the density of states): 31 min on 16 vCPUs (Intel Xeon).", "r²SCAN+rVV10+SOC single point with band energies (16 atoms, 48 k-points, bands at 16 k-points): 16 min on 16 vCPUs (Intel Xeon).", "Together these used 25 vCPU-hours."]}}